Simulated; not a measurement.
{"formula": "Zn2SnSe4", "space_group": "I-4", "property": "self-trapping of a carrier as a small polaron", "of": {"carrier": "electron"}, "method": {"name": "r²SCAN+rVV10 supercell at one k-point, searched from several distortions in PBEsol, with the carrier's self-interaction avoided by taking its energy from an orbital of the distorted, neutral cell and its forces from a run with a twentieth of it, and corrected for the cell's size", "program": "VASP 6.6.1, with our DFT code for the permittivities, and pydefect 0.10.1 for the correction", "known_error": "In 34 cases in oxides and halides, of which only three were free holes, it agreed with measurement on whether a carrier traps itself."}, "notes": ["A starting distortion around a single atom was calculated for Sn, and for no other element.", "The values leave out spin–orbit coupling.", "The remaining notes are on the crystal's structure and ground state.", "The gap in r²SCAN+rVV10 is typically 20 to 30% too narrow, by our tests.", "With spin–orbit coupling a gap in r²SCAN+rVV10 is usually too narrow, so it needn't be nearer the real one than the gap without."], "caution": "Some of these results are doubtful; see the notes after them.", "values": {"trapping_energy_eV": 0.0}, "structure": {"cell": {"a": 5.586, "c": 11.244}, "sites": [["Zn", "2a", 0, 0, 0], ["Zn", "2c", 0, 0.5, 0.25], ["Sn", "2b", 0, 0, 0.5], ["Se", "8g", 0.2277, 0.2586, 0.8634]], "relaxed_in": "r²SCAN+rVV10", "starting_structure": "a calculated one from the Alexandria database"}, "ground_state": {"method": "r²SCAN+rVV10", "program": "our DFT code", "energy_above_hull_meV_per_atom": 27, "magnetic_order": "none"}, "notes_on_the_results": {"notes": ["The supercell has 56 atoms, and its images lie 11.2 Å apart. In that cell, at one mean-value k-point, away from Γ, VASP relaxed one starting distortion with PBEsol, in which it never bound the electron, and then that one with r²SCAN+rVV10. In r²SCAN+rVV10, at that k-point, the undistorted cell's lowest empty orbital is 58% on Se, 32% on Sn and 10% on Zn, counting only what lies within spheres about the atoms, which would miss much of it if it is s-like.", "No self-trapped electron was found. Held on and around one Sn (one with 4 Se neighbours), it costs 0.42 eV more than a free electron at the conduction-band bottom, and is on the verge of spreading out. So the trapping energy is given as 0. A large polaron, wider than the cell, isn't ruled out.", "Another form of this crystal is 2 meV per atom lower, so this one may be unstable to a distortion that this supercell can't hold."]}, "run_times": {"this_property": ["Our DFT code, r²SCAN single point, 2 runs (7 atoms): 6 s (4×4×4 k-mesh) and 11 s (245 k-points) on 4 vCPUs (AMD EPYC).", "Our DFT code, r²SCAN single point with band energies, 2 runs (7 atoms, 4×4×4 k-mesh): 7 s (bands at 3 k-points) and 11 s (bands at 49 k-points) on 4 vCPUs (AMD EPYC).", "Our DFT code, r²SCAN DFPT Γ-point phonons, permittivity and Born charges with their ground state (7 atoms, 128 k-points, further k-points of its own for the field's response): 49 s on 16 vCPUs (AMD EPYC).", "pydefect, finite-size charge corrections: 3 s on 4 vCPUs (AMD EPYC)."]}}